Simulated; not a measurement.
{"formula": "BaAg2CrS4", "space_group": "I-42m", "property": "orbital make-up of the electronic states", "method": {"name": "r²SCAN, with Löwdin's projections of the states", "program": "our DFT code", "known_error": "In our tests on 61 crystals, our DFT code and VASP agreed within 0.05 eV on a centre and 1 point on a share nine times in ten, but another choice of orbitals often changes a share by 10 to 60% of itself, and typically moves a centre by 0.1 eV, or by 0.3 for an early metal's d and 0.7 for a metal's p."}, "notes": ["Our DFT code projects the states on free atoms' orbitals, made orthogonal by Löwdin's method, and our own script averages over energy, so counts and shares are approximate.", "A shell's centre is the mean energy of the middle 80% of its filled states, over all its element's atoms, and its marks are the means around their 10% and 90% points. Its count includes its share of the bonds, so a formally empty shell has one too.", "Energies are from the valence-band top, and states are counted down to −12 eV, or −17 for Ba 5p, Cr 3d and S 3p. A shell may have gaps between its marks, so its centre is a mean and needn't be a level. Weight in a distant band can pull a mark far out, and the centre too.", "The shares of the highest filled and the lowest empty state are means over any states that are degenerate with them. Those within 0.3 eV can differ, since a flatter band nearby can outweigh that state.", "The rest of the states lies in shells that aren't named, such as most elements' outer s, or in no orbital, as between the atoms. Most metals' empty p shells aren't projected on, so their neighbours' counts and shares take in part of that weight.", "The empty d shell of Ba is projected on for the shares, and not for the counts.", "The d shell of Ba is wide enough to take in part of the neighbours' states, so its weight in the filled states can be too high.", "These states are calculated without spin–orbit coupling, which would split Ba 5p.", "The remaining notes are on the crystal's structure and ground state.", "r²SCAN can choose the wrong magnetic order, or give one to a crystal that really has none."], "caution": "The crystal's structure or ground state is in some doubt; see the notes after the results.", "structure": {"cell": {"a": 6.753, "c": 8.192}, "sites": [["Ag", "4d", 0, 0.5, 0.25], ["Ba", "2a", 0, 0, 0], ["Cr", "2b", 0, 0, 0.5], ["S", "8i", 0.1876, 0.1876, 0.3462]], "relaxed_in": "r²SCAN", "starting_structure": "a calculated one from the Alexandria database"}, "values": {"filled_shells": {"Ag 4d": {"electrons_per_atom": 9.8, "centre_eV": -4.01, "lower_mark_eV": -5.2, "upper_mark_eV": -2.3}, "Ba 5p": {"electrons_per_atom": 6.0, "centre_eV": -13.2, "lower_mark_eV": -13.9, "upper_mark_eV": -12.5}, "Cr 3d": {"electrons_per_atom": 4.7, "centre_eV": -3.1, "lower_mark_eV": -6.1, "upper_mark_eV": -1.0}, "S 3p": {"electrons_per_atom": 4.9, "centre_eV": -3.39, "lower_mark_eV": -5.3, "upper_mark_eV": -1.2}}, "shares_within_0.3_eV_of_the_valence_band_top_percent": {"S 3p": 63, "Ag 4d": 21, "Cr 3d": 8, "Ba 5d": 3, "the rest": 4}, "shares_within_0.3_eV_of_the_conduction_band_bottom_percent": {"Cr 3d": 49, "S 3p": 32, "Ba 5d": 3, "Ag 4d": 2, "the rest": 13}, "shares_of_the_highest_filled_state_percent": {"S 3p": 72, "Ag 4d": 26, "the rest": 2}, "shares_of_the_lowest_empty_state_percent": {"Cr 3d": 46, "S 3p": 23, "Ba 5d": 6, "Ag 4d": 2, "the rest": 24}}, "ground_state": {"method": "r²SCAN", "program": "our DFT code", "energy_above_hull_meV_per_atom": 76, "magnetic_order": "antiferromagnetic"}, "notes_on_the_results": {"notes": ["The highest energy at which Ba 5p holds most of the states is −13.37 eV, with no empty range between that and the next filled states.", "The remaining notes are on the crystal's structure and ground state.", "Without a U, the gap in r²SCAN of a compound with moments on an open d shell can be several times too narrow."]}, "run_times": {"this_property": ["Our DFT code, r²SCAN single point with density of states, 2 runs (16 atoms, 100 k-points, 448-point k-mesh for the density of states, spin-polarised): 48 to 54 s each on 16 vCPUs (AMD EPYC).", "Of these, the runs added for the analysis of the shells (methods run: r²SCAN) used 13 vCPU-minutes.", "Of these, the runs added for the analysis of the band edges (methods run: r²SCAN) used 14 vCPU-minutes.", "A calculation may also rest on runs that weren't added for it."]}}